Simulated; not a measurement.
{"formula": "AgN2HO6", "space_group": "C2/c", "property": "spin–orbit splittings at the band edges", "method": {"name": "r²SCAN with spin–orbit coupling", "program": "dft", "known_error": "In our tests on 11 semiconductors with no atom heavier than tellurium, r²SCAN's split-off energies were typically 5% under the measured ones (in Carrier and Wei, arXiv:cond-mat/0403409), while its gaps are usually too narrow, and its spin splittings have had only one test against measurement (Sakano et al., arXiv:1205.3005)."}, "notes": ["The bands, and so the gap, were made self-consistent with spin–orbit coupling, with no atom moved.", "The crystal has an inversion, which with time reversal keeps every level twofold, so no band's spins are split.", "Coordinates of k are in the reciprocal axes of the conventional cell.", "The remaining notes are on the crystal's structure and ground state.", "r²SCAN+rVV10 puts Cu's and Ag's filled d levels too high, so such a compound's gap is typically 0.8 to 1.5 eV too narrow, and can close."], "caution": "The crystal's structure or ground state is in some doubt; see the notes after the results.", "values": {"r²SCAN_gap_without_the_coupling_eV": 3.05, "r²SCAN_gap_with_the_coupling_eV": 3.01, "valence_top_at": "near k = (0.15, 0.03, −0.29)", "conduction_bottom_at": "near k = (0, 0.56, 0)", "valence_spin_splitting_meV": 0, "valence_spin_splitting_coefficient_α_eV_Å": 0, "conduction_spin_splitting_meV": 0, "conduction_spin_splitting_coefficient_α_eV_Å": 0}, "structure": {"cell": {"a": 11.982, "b": 7.323, "c": 7.362, "beta": 136.56}, "sites": [["Ag", "4e", 0, 0.1688, 0.25], ["N", "8f", 0.2187, 0.44, 0.0597], ["H", "4e", 0, 0.6787, 0.25], ["O", "8f", 0.1197, 0.3102, 0.9869], ["O", "8f", 0.142, 0.0652, 0.7145], ["O", "8f", 0.1733, 0.4384, 0.4015]], "relaxed_in": "r²SCAN+rVV10", "starting_structure": "a calculated one from the Alexandria database"}, "ground_state": {"method": "r²SCAN+rVV10", "program": "dft", "energy_above_hull_meV_per_atom": 33, "magnetic_order": "none"}, "notes_on_the_results": {"notes": ["Without the coupling, neither edge is a threefold level that lies clear of the other bands, so no split-off energy is given.", "The remaining notes are on the crystal's structure and ground state.", "The crystal's relaxation moved far from the starting structure.", "The crystal's strongest bonds, judged by their lengths, formed chains before its relaxation, and now form a three-dimensional network."]}, "run_times": {"this_property": ["r²SCAN single point (20 atoms, 45 k-points): 13 s on 4 vCPUs (Intel Xeon).", "r²SCAN single point (20 atoms, 180 k-points): 12 s on 16 vCPUs (Intel Xeon).", "r²SCAN single point with band energies, 2 runs (20 atoms, 45 k-points): 11 s (bands at 47 k-points) and 12 s (bands at 100 k-points) on 16 vCPUs (Intel Xeon).", "r²SCAN single point with band energies (20 atoms, 45 k-points, bands at 30 k-points): 12 s on 4 vCPUs (Intel Xeon).", "r²SCAN+SOC single point with band energies (20 atoms, 45 k-points, with a search for the band edges over many further k-points): 29 s on 16 vCPUs (Intel Xeon).", "Together these used 19 vCPU-minutes."]}}